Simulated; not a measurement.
{"material": "amorphous SiO₂/largely crystalline HfO₂ with an oxide layer of Tb", "family": "dipole layers between amorphous silica and largely crystalline hafnia", "design": {"dopant": "Tb", "codopant": null, "share": 50}, "added_cations_1e14_per_cm2": {"Tb": 7.26}, "method": "Learned potentials made this structure. NEP89 quenched the two films, and PET-MAD relaxed them, and then, with every mass set to 25 u, melted the middle of the stack at 5000 K, held it at 3200 K for 4.5 ps, cooled it to 1400 K in 9 ps and then to 100 K, and relaxed it. r²SCAN in our DFT code at 500 eV (PAW, Γ point, dipole correction) then relaxed it for up to 12 steps, towards 0.12 eV/Å. Atoms tagged 0 stayed where the potentials put them, and those tagged 2 moved as one body. The undoped stacks' and crystalline oxides' values were calculated beforehand in our DFT code, with the same PAW files. A threshold shift is the vacuum step of a blank, which is the same stack with a layer of HfO₂, less this stack's. The learned potential is poor for open 4f shells, so it melted Y in place of Tb, and only the DFT relaxation tells the two apart. There Tb is trivalent, with its 4f electrons held in the core, so their levels are left out of the gap.", "check_against_measurements": "This method missed its check: for six elements, differences between mean shifts were 0.32 V off, where 0.25 was allowed and predicting no change gives 0.44. That supports a large change's direction, and not its size. The other quantities are unchecked. No measured shift was compared for Tb.", "limits": "There is no silicon channel, gate metal or fixed charge, and the layer was put at the interface by hand. The potentials have no explicit long-range electrostatics. PET-MAD's energies favour large dipoles more than r²SCAN's do, so it probably exaggerates differences between layers. The slab's free faces can set its gap. The melt's height is fixed by an assumed volume for each oxide, which the added thickness mostly repeats.", "note": "This is one small glass. Its step scatters from glass to glass by 0.6 to 1.2 V, depending on the layer, so only the mean of many is a prediction. A state's shares are as our DFT code divides it among the atoms, and another division would give other shares.", "caution": "Some of these results are doubtful; see the notes after them.", "zero_of_the_shifts": "The blank only adds HfO₂ to HfO₂, which should shift nothing, yet its vacuum step lies 0.26 ± 0.05 V from that of the stack with no layer, for an unknown cause. So the zero of these shifts is unsure by about that much, and those from the blank were mostly more negative than the measured ones.", "threshold_shift_of_all_cells_V": {"mean": -0.387, "standard_error": 0.08, "cells": 128, "mean_from_the_stack_with_no_layer": -0.123}, "r2SCAN": {"vacuum_step_hafnia_less_silica_eV": -0.191, "slab_gap_eV": 4.299, "highest_filled_state_shares": {"Si": 0.03, "O": 0.94, "Hf": 0.01, "Tb": 0.02}, "lowest_empty_state_shares": {"Si": 0.01, "O": 0.47, "Hf": 0.49, "Tb": 0.03}, "threshold_shift_V": -0.206, "largest_force_left_eV_per_angstrom": 0.24, "dopants": {"Tb": {"effective_coordination_number": 5.38, "oxygen_bond_angstrom": 2.288, "share_of_its_oxygens_on_Si": 0.65, "share_of_its_oxygens_on_Hf": 0.42}}, "Si_O_Si_bridges": 38, "oxygens_on_one_Si": 20, "O_O_bonds": 0}, "structure_from_the_learned_potentials": {"cell_angstrom": [10.5, 10.5, 30.0], "elements": "Si O O Si Si Si Si O O Si Si O Si O O O O O O Si O O Si O O O O Si O Si O Si O O O O O O Si O O O Si O Si O Si Si O Si O Si Si O O Si O O O O O O O Si O Si O O O O O O O O O O Hf O O O O O O Hf Hf O Hf Hf Hf Hf O Hf O O Hf Hf Hf O O O O O O Hf Hf O O O O O O O Hf O O Hf O O O O O Hf O Hf O O O O O O O Hf O Hf O Hf Hf O O O Hf O Hf Hf Tb O O O O Tb O Tb O O O O Tb Tb O Tb Tb Tb O O", "tags": "11100111110010101000110110011010100010101011100001110010100110110111010111121121121111111211121121112122112111212211122121112212122112112111221111111111111111111111", "positions_angstrom": [[3.21, 1.683, 11.821], [4.253, 4.763, 10.459], [6.133, 4.562, 12.731], [3.596, 3.694, 6.497], [5.059, 10.08, 8.317], [7.596, 7.263, 10.857], [2.966, 5.229, 16.579], [4.555, 0.937, 12.185], [2.849, 2.8, 12.905], [1.345, 9.775, 12.448], [6.963, 6.134, 8.085], [6.933, 4.547, 8.375], [9.454, 9.651, 10.785], [4.485, 0.013, 5.107], [2.842, 5.937, 12.72], [4.47, 0.942, 7.621], [4.106, 10.276, 15.748], [0.477, 1.61, 7.764], [4.698, 9.013, 7.169], [1.615, 8.083, 6.956], [4.52, 7.545, 14.11], [10.14, 5.71, 9.25], [4.222, 6.594, 6.45], [0.372, 4.088, 11.448], [7.945, 3.511, 10.706], [10.227, 4.294, 7.106], [6.672, 10.283, 8.484], [3.511, 7.496, 12.908], [5.125, 1.939, 14.993], [5.058, 1.201, 6.104], [1.933, 5.966, 10.32], [3.952, 9.093, 5.706], [9.992, 0.086, 9.576], [4.401, 7.62, 5.17], [2.312, 8.982, 5.747], [0.42, 6.954, 6.884], [2.45, 6.574, 15.833], [8.428, 6.353, 7.382], [4.256, 3.36, 9.593], [5.656, 6.439, 7.193], [0.3, 9.046, 11.468], [4.059, 3.789, 8.045], [5.526, 0.336, 15.091], [3.254, 2.33, 10.305], [7.177, 3.244, 9.274], [4.502, 2.638, 5.653], [7.608, 0.792, 7.585], [0.862, 3.185, 7.581], [8.03, 2.126, 8.456], [10.438, 9.853, 15.111], [1.913, 0.62, 11.756], [0.771, 4.855, 10.07], [9.959, 5.845, 7.623], [2.048, 3.235, 6.481], [8.695, 8.32, 10.29], [10.395, 0.1, 8.018], [6.787, 6.868, 9.512], [1.39, 3.783, 9.008], [3.802, 5.15, 5.849], [2.422, 8.692, 12.968], [4.655, 9.8, 9.818], [8.996, 0.065, 7.156], [4.452, 5.347, 17.16], [3.346, 5.922, 11.073], [0.916, 9.347, 7.757], [7.569, 4.459, 12.067], [5.732, 2.664, 9.71], [6.754, 8.088, 11.955], [6.688, 1.162, 6.269], [4.076, 7.357, 11.345], [2.917, 7.122, 7.365], [8.164, 5.937, 11.635], [10.098, 9.487, 17.851], [1.506, 3.63, 20.38], [8.244, 0.799, 18.32], [6.818, 0.311, 24.893], [10.017, 2.922, 15.784], [6.516, 4.034, 17.365], [8.748, 6.087, 23.253], [3.838, 10.394, 21.024], [4.019, 2.524, 17.997], [10.012, 4.047, 22.512], [6.53, 8.56, 20.997], [7.867, 2.786, 18.193], [0.467, 4.067, 18.74], [8.114, 2.647, 15.993], [5.04, 4.118, 18.801], [5.234, 7.18, 20.294], [0.274, 2.392, 21.534], [5.346, 5.887, 23.763], [6.239, 6.002, 19.038], [5.663, 2.353, 21.952], [9.106, 7.522, 21.088], [3.658, 9.478, 23.721], [7.232, 10.19, 19.946], [10.39, 6.004, 21.936], [7.684, 7.665, 22.547], [4.117, 2.604, 20.615], [7.744, 8.704, 18.714], [6.579, 2.993, 19.831], [6.73, 4.888, 24.737], [0.268, 2.514, 13.993], [0.45, 7.588, 23.017], [5.578, 9.93, 23.703], [2.24, 6.878, 19.588], [9.039, 6.795, 17.547], [7.492, 2.754, 22.803], [6.148, 6.242, 21.943], [3.834, 5.322, 20.087], [3.509, 7.574, 21.327], [2.07, 2.55, 22.638], [0.979, 8.243, 20.451], [2.822, 0.622, 22.465], [6.144, 7.958, 23.873], [9.428, 10.054, 20.246], [9.812, 7.94, 19.124], [0.141, 5.832, 19.844], [6.463, 0.343, 22.086], [4.704, 4.174, 22.74], [6.088, 9.965, 13.837], [3.592, 6.619, 24.265], [2.998, 4.132, 21.67], [2.346, 0.191, 17.97], [3.723, 0.89, 19.339], [8.627, 9.344, 23.164], [9.971, 0.879, 22.608], [9.792, 2.446, 19.691], [8.983, 2.474, 24.842], [9.882, 0.628, 15.925], [1.919, 5.713, 22.23], [4.538, 1.365, 23.289], [0.262, 0.673, 18.711], [1.202, 8.986, 15.621], [8.26, 1.003, 23.723], [1.169, 7.531, 18.009], [10.307, 9.334, 21.95], [8.384, 4.13, 23.938], [3.831, 7.806, 18.765], [1.399, 0.908, 20.442], [7.122, 5.765, 15.266], [2.542, 7.746, 23.021], [1.537, 9.677, 22.769], [7.128, 6.281, 17.186], [8.112, 9.648, 16.885], [1.582, 4.286, 13.641], [6.726, 8.089, 16.405], [9.187, 8.743, 15.212], [0.086, 4.847, 15.326], [9.257, 4.13, 17.741], [0.193, 6.932, 16.067], [0.783, 2.377, 17.419], [6.629, 7.726, 14.187], [5.563, 0.229, 19.061], [6.704, 0.279, 16.197], [8.533, 0.203, 11.632], [2.779, 3.943, 15.591], [3.031, 8.636, 16.776], [3.151, 1.827, 16.159], [0.359, 10.332, 13.62], [9.742, 2.204, 12.133], [6.56, 3.684, 14.798], [6.048, 10.191, 11.478], [2.018, 5.068, 17.943], [8.394, 3.568, 13.176]]}, "structure_after_r2SCAN": {"cell_angstrom": [10.5, 10.5, 30.0], "elements": "Si O O Si Si Si Si O O Si Si O Si O O O O O O Si O O Si O O O O Si O Si O Si O O O O O O Si O O O Si O Si O Si Si O Si O Si Si O O Si O O O O O O O Si O Si O O O O O O O O O O Hf O O O O O O Hf Hf O Hf Hf Hf Hf O Hf O O Hf Hf Hf O O O O O O Hf Hf O O O O O O O Hf O O Hf O O O O O Hf O Hf O O O O O O O Hf O Hf O Hf Hf O O O Hf O Hf Hf Tb O O O O Tb O Tb O O O O Tb Tb O Tb Tb Tb O O", "tags": "11100111110010101000110110011010100010101011100001110010100110110111010111121121121111111211121121112122112111212211122121112212122112112111221111111111111111111111", "positions_angstrom": [[3.192, 1.833, 11.88], [4.368, 4.978, 10.349], [6.25, 4.582, 12.611], [3.596, 3.694, 6.497], [5.059, 10.08, 8.317], [7.638, 7.293, 10.828], [2.651, 5.673, 16.32], [4.486, 0.984, 12.156], [2.846, 2.851, 13.072], [1.33, 9.909, 12.32], [6.963, 6.134, 8.085], [6.933, 4.547, 8.375], [9.458, 9.652, 10.731], [4.485, 0.013, 5.107], [2.942, 6.086, 12.61], [4.47, 0.942, 7.621], [3.919, 10.593, 15.375], [0.477, 1.61, 7.764], [4.698, 9.013, 7.169], [1.615, 8.083, 6.956], [4.606, 7.763, 13.917], [10.151, 5.733, 9.242], [4.222, 6.594, 6.45], [0.407, 4.137, 11.402], [8.039, 3.529, 10.687], [10.227, 4.294, 7.106], [6.672, 10.283, 8.484], [3.527, 7.685, 12.791], [5.05, 2.228, 14.797], [5.058, 1.201, 6.104], [1.969, 6.005, 10.248], [3.952, 9.093, 5.706], [9.994, 0.138, 9.565], [4.401, 7.62, 5.17], [2.312, 8.982, 5.747], [0.42, 6.954, 6.884], [2.263, 7.023, 15.503], [8.428, 6.353, 7.382], [4.309, 3.501, 9.617], [5.656, 6.439, 7.193], [0.352, 9.073, 11.354], [4.059, 3.789, 8.045], [5.411, 0.618, 14.911], [3.262, 2.609, 10.433], [7.208, 3.26, 9.29], [4.502, 2.638, 5.653], [7.608, 0.792, 7.585], [0.862, 3.185, 7.581], [8.03, 2.126, 8.456], [10.147, 10.148, 14.814], [1.865, 0.802, 11.673], [0.806, 4.894, 10.029], [9.959, 5.845, 7.623], [2.048, 3.235, 6.481], [8.751, 8.309, 10.209], [10.395, 0.1, 8.018], [6.803, 6.864, 9.509], [1.39, 3.783, 9.008], [3.802, 5.15, 5.849], [2.405, 8.868, 12.913], [4.632, 9.842, 9.808], [8.996, 0.065, 7.156], [3.995, 5.86, 17.15], [3.402, 6.099, 10.964], [0.916, 9.347, 7.757], [7.727, 4.489, 12.054], [5.751, 2.724, 9.76], [6.789, 8.18, 11.86], [6.688, 1.162, 6.269], [4.018, 7.586, 11.193], [2.917, 7.122, 7.365], [8.266, 5.992, 11.619], [9.908, 10.084, 17.614], [1.193, 4.307, 20.127], [8.068, 1.347, 18.155], [6.568, 0.944, 24.674], [9.734, 3.224, 15.379], [6.14, 4.458, 17.195], [8.498, 6.72, 23.034], [3.542, 11.051, 20.781], [3.701, 3.057, 17.704], [9.762, 4.68, 22.293], [6.276, 9.17, 20.782], [7.587, 3.316, 18.1], [0.014, 4.722, 18.564], [7.883, 3.141, 15.996], [4.675, 4.613, 18.619], [5.051, 7.743, 20.068], [0.019, 3.035, 21.325], [5.096, 6.52, 23.544], [5.996, 6.459, 18.862], [5.418, 2.989, 21.712], [8.889, 8.163, 20.889], [3.409, 10.112, 23.502], [6.948, 10.817, 19.732], [10.139, 6.635, 21.743], [7.435, 8.298, 22.328], [3.838, 3.266, 20.348], [7.561, 9.288, 18.597], [6.307, 3.448, 19.715], [6.48, 5.522, 24.518], [0.432, 2.622, 13.923], [0.2, 8.221, 22.798], [5.328, 10.563, 23.484], [2.055, 7.559, 19.486], [8.942, 7.47, 17.377], [7.242, 3.387, 22.584], [5.94, 6.84, 21.731], [3.506, 5.927, 19.861], [3.35, 8.182, 21.162], [1.82, 3.184, 22.419], [0.798, 8.924, 20.273], [2.572, 1.255, 22.247], [5.894, 8.591, 23.654], [9.226, 10.674, 20.049], [9.651, 8.564, 18.943], [-0.055, 6.517, 19.653], [6.214, 0.976, 21.867], [4.454, 4.807, 22.521], [6.148, 10.243, 13.752], [3.342, 7.252, 24.046], [2.73, 4.752, 21.449], [2.153, 0.748, 17.613], [3.405, 1.478, 19.039], [8.377, 9.978, 22.945], [9.721, 1.512, 22.389], [9.412, 3.111, 19.561], [8.733, 3.108, 24.624], [9.419, 0.943, 15.438], [1.669, 6.346, 22.012], [4.289, 1.998, 23.07], [-0.154, 1.282, 18.55], [0.926, 9.38, 15.407], [8.01, 1.636, 23.505], [1.057, 8.095, 17.828], [10.056, 9.971, 21.769], [8.134, 4.763, 23.719], [3.658, 8.416, 18.606], [1.137, 1.609, 20.146], [7.135, 6.069, 15.202], [2.292, 8.379, 22.802], [1.287, 10.31, 22.55], [7.131, 6.546, 17.144], [7.913, 9.996, 16.699], [1.496, 4.549, 13.46], [6.657, 8.377, 16.339], [8.963, 8.984, 14.927], [-0.109, 5.114, 15.018], [8.612, 5.048, 17.913], [0.046, 7.268, 15.886], [0.09, 2.944, 17.232], [6.73, 8.01, 14.141], [5.288, 0.826, 18.845], [6.438, 0.598, 16.154], [8.523, 0.192, 11.564], [2.735, 4.387, 15.327], [2.791, 9.117, 16.601], [3.003, 2.197, 15.69], [0.184, 10.556, 13.32], [9.893, 2.124, 12.085], [6.329, 4.044, 14.771], [6.077, 10.318, 11.41], [1.391, 5.501, 17.389], [8.555, 3.602, 13.181]]}, "notes_on_the_results": {"known_limit": "Where our DFT code holds a lanthanide's 4f shell in the core, it uses pslibrary's PAW files with an added f projector. That projector was set by agreement with VASP, so a repeat in VASP isn't wholly independent. "}, "run_times": ["melt and quench of 2 cells with the learned potential PET-MAD, 64 runs (164 atoms): 2,140 to 5,360 s each on 4 vCPUs (AMD EPYC, Intel Xeon).", "r²SCAN relaxation in our DFT code, 128 runs (164 atoms): 125 to 1,209 s each on 16 vCPUs (AMD EPYC, Intel Xeon).", "HSE06 single point in our DFT code, 4 runs (164 atoms): 485 to 1,834 s each on 16 vCPUs (AMD EPYC, Intel Xeon)."]}